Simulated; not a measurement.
{"formula": "C4H6O4", "space_group": "P2_1/c", "property": "band gap", "method": {"name": "HSE06, without phonons or spin–orbit coupling, but for the values that name the coupling", "program": "dft", "known_error": "In our tests on crystals of molecules or rare-gas atoms, HSE06's gap was 2 to 4.6 eV narrower than our G₀W₀'s and 3.8 narrower than one measured band gap, though 0.3 above one edge of absorption."}, "notes": ["Coordinates of k are in the reciprocal axes of the conventional cell."], "caution": "The crystal's structure or ground state is in some doubt; see the notes after the results.", "values": {"band_gap_eV": 7.03, "gap_type": "direct", "valence_top_at": "zone-boundary point k = (0.5, 0, 0)", "conduction_bottom_at": "zone-boundary point k = (0.5, 0, 0)", "least_direct_gap_eV": 7.03, "band_gap_with_spin_orbit_eV": 7.03}, "structure": {"cell": {"a": 5.348, "b": 8.669, "c": 4.879, "beta": 95.16}, "sites": [["C", "4e", 0.0847, 0.0674, 0.4751], ["C", "4e", 0.2634, 0.0338, 0.264], ["H", "4e", 0.0248, 0.6691, 0.0959], ["H", "4e", 0.1941, 0.1042, 0.6635], ["H", "4e", 0.4503, 0.618, 0.3973], ["O", "4e", 0.2492, 0.5809, 0.6151], ["O", "4e", 0.4367, 0.1407, 0.2526]], "relaxed_in": "r²SCAN+rVV10", "starting_structure": "a measured one from the Crystallography Open Database"}, "ground_state": {"method": "r²SCAN+rVV10", "program": "dft", "energy_above_hull_meV_per_atom": 96, "band_gap_eV": 5.7, "magnetic_order": "none"}, "notes_on_the_results": {"notes": ["The conduction bands are as low at a point near k = (0.26, 0, −0.35), to within 0.01 eV.", "Spin–orbit coupling doesn't change the gap in r²SCAN on this structure, and so is taken not to change HSE06's.", "The remaining notes are on the crystal's structure and ground state.", "Its volume ends 7% smaller than in the measured structure from which it began. The calculation leaves out thermal and zero-point expansion.", "Learned potentials relaxed some other structures of this formula and put them higher, and DFT didn't calculate them, so one may still be lower."]}, "run_times": {"this_property": ["HSE06 single point with band energies (28 atoms, 24 k-points, bands at 8 k-points): 13 s on 16 vCPUs (AMD EPYC).", "r²SCAN single point (28 atoms, 40 k-points): 8 s on 4 vCPUs (AMD EPYC).", "r²SCAN single point (28 atoms, 168 k-points): 6 s on 16 vCPUs (AMD EPYC).", "r²SCAN single point with band energies, 2 runs (28 atoms, 40 k-points): 6 s (bands at 102 k-points) and 7 s (bands at 46 k-points) on 16 vCPUs (AMD EPYC).", "r²SCAN single point with band energies (28 atoms, 40 k-points, bands at 10 k-points): 9 s on 4 vCPUs (AMD EPYC).", "r²SCAN+SOC single point with band energies (28 atoms, 40 k-points, with a search for the band edges over many further k-points): 10 s on 16 vCPUs (AMD EPYC).", "Together these used 12 vCPU-minutes.", "Of these, the runs added for a study of the band edges with spin–orbit coupling (methods run: r²SCAN, r²SCAN+SOC) used 8.9 vCPU-minutes.", "A calculation may also rest on runs that weren't added for it."]}}